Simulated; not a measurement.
{"formula": "NaCrTi2O6", "space_group": "C2/c", "property": "orbital make-up of the electronic states", "method": {"name": "r²SCAN+U (U = 1 eV on Cr and 1.4 eV on Ti), with Löwdin's projections of the states", "program": "our DFT code", "known_error": "In our tests on eleven compounds of Cr to Ni, VASP's U, which acts on other orbitals than our DFT code's, gave the d states 1 to 9 points more of the valence edge, in one made the lowest empty state another band's, and moved the d states' centre up by up to 0.4 eV and the anion's p down by up to 0.6 in the five where those were compared, while another choice of orbitals often changes a share by 10 to 60% of itself."}, "notes": ["Our DFT code projects the states on free atoms' orbitals, made orthogonal by Löwdin's method, and our own script averages over energy, so counts and shares are approximate.", "A shell's centre is the mean energy of the middle 80% of its filled states, over all its element's atoms, and its marks are the means around their 10% and 90% points. Its count includes its share of the bonds, so a formally empty shell has one too.", "What a shell has below the lowest energy that is counted, as in the 2s bands of N, O and F, is left out, so its count can be short.", "Energies are from the valence-band top, and states are counted down to −12 eV. A shell may have gaps between its marks, so its centre is a mean and needn't be a level. Weight in a distant band can pull a mark far out, and the centre too.", "The U lowers the filled states of the shell that it acts on and raises the empty ones, so these figures depend on its size.", "The shares of the highest filled and the lowest empty state are means over any states that are degenerate with them. Those within 0.3 eV can differ, since a flatter band nearby can outweigh that state.", "The rest of the states lies in shells that aren't named, such as most elements' outer s, or in no orbital, as between the atoms. Most metals' empty p shells aren't projected on, so their neighbours' counts and shares take in part of that weight.", "The remaining notes are on the crystal's structure and ground state.", "In our tests on oxides, the gap in r²SCAN with a U missed measured ones by 0.5 eV on average, and was about as often too wide as too narrow.", "r²SCAN+U can choose the wrong magnetic order, or give one to a crystal that really has none."], "structure": {"cell": {"a": 10.82, "b": 8.95, "c": 5.498, "beta": 112.21}, "sites": [["Na", "4e", 0, 0.2001, 0.25], ["Cr", "4e", 0, 0.5743, 0.25], ["Ti", "8f", 0.2253, 0.1048, 0.8364], ["O", "8f", 0.097, 0.4163, 0.1406], ["O", "8f", 0.1502, 0.0225, 0.5033], ["O", "8f", 0.1498, 0.2887, 0.7772]], "relaxed_in": "r²SCAN+U (U = 1 eV on Cr and 1.4 eV on Ti)", "starting_structure": "a calculated one from the Open Quantum Materials Database"}, "values": {"filled_shells": {"Cr 3d": {"electrons_per_atom": 4.1, "centre_eV": -2.08, "lower_mark_eV": -4.9, "upper_mark_eV": -0.1}, "Ti 3d": {"electrons_per_atom": 2.0, "centre_eV": -3.76, "lower_mark_eV": -4.8, "upper_mark_eV": -2.0}, "O 2p": {"electrons_per_atom": 5.0, "centre_eV": -3.11, "lower_mark_eV": -4.7, "upper_mark_eV": -1.5}}, "shares_within_0.3_eV_of_the_valence_band_top_percent": {"Cr 3d": 59, "O 2p": 33, "Ti 3d": 4, "the rest": 4}, "shares_within_0.3_eV_of_the_conduction_band_bottom_percent": {"Ti 3d": 67, "Cr 3d": 20, "O 2p": 8, "the rest": 5}, "shares_of_the_highest_filled_state_percent": {"Cr 3d": 61, "O 2p": 30, "Ti 3d": 4, "the rest": 5}, "shares_of_the_lowest_empty_state_percent": {"Ti 3d": 67, "Cr 3d": 22, "O 2p": 6, "the rest": 5}}, "ground_state": {"method": "r²SCAN+U", "program": "our DFT code", "energy_above_hull_meV_per_atom": 43, "magnetic_order": "antiferromagnetic"}, "run_times": {"this_property": ["Our DFT code, r²SCAN+U single point with density of states (40 atoms, 45 k-points, 420-point k-mesh for the density of states, spin-polarised): 4.9 min on 16 vCPUs (Intel Xeon)."]}}